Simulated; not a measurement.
{"formula": "NaBO2", "space_group": "R-3c", "property": "cell", "units": {"volume": "Å³ per atom", "a": "Å", "c": "Å"}, "notes": ["A calculated cell leaves out zero-point and thermal expansion, unless its method names them.", "The starting structure is a calculated one from the Materials Project, with 24 atoms in the primitive cell.", "A method without structure_from relaxed the crystal itself. Its time sums all of its runs on this crystal, with any search of magnetic orders. A method with structure_from starts from that ground state, whose runs its time leaves out, and so does one with relaxed_again_from, which then relaxes the crystal by its own method. Runs on elements and free atoms, which many crystals share, are mostly left out too. Machines differ, so like runs' times can differ severalfold. K-points are counted before symmetry."], "calculated": {"learned potentials": [{"method": "MACE-MPA-0 (a learned potential that was trained on PBE), at its own relaxed structure and not DFT's", "program": "UPET 0.3.1; MACE 0.3.16; ASE 3.30", "calculation": "a look by learned potentials", "values": {"volume": 11.51}, "vCPU_hours": 2.8, "longest_run": "The learned potentials MACE-MPA-0, PET-MAD, PET-OMat and PET-OMATPES, relaxation in each (108 atoms): 6.0 min on 4 vCPUs (AMD EPYC)", "time_is_shared_with": ["PET-MAD", "PET-OMATPES", "PET-OMat"]}, {"method": "PET-MAD (a learned potential that was trained on r²SCAN), at its own relaxed structure and not DFT's", "program": "UPET 0.3.1; MACE 0.3.16; ASE 3.30", "calculation": "a look by learned potentials", "values": {"volume": 10.7}, "vCPU_hours": 2.8, "longest_run": "The learned potentials MACE-MPA-0, PET-MAD, PET-OMat and PET-OMATPES, relaxation in each (108 atoms): 6.0 min on 4 vCPUs (AMD EPYC)", "time_is_shared_with": ["PET-OMATPES", "PET-OMat", "MACE-MPA-0"]}, {"method": "PET-OMat (a learned potential that was trained on PBE), at its own relaxed structure and not DFT's", "program": "UPET 0.3.1; MACE 0.3.16; ASE 3.30", "calculation": "a look by learned potentials", "values": {"volume": 11.41}, "vCPU_hours": 2.8, "longest_run": "The learned potentials MACE-MPA-0, PET-MAD, PET-OMat and PET-OMATPES, relaxation in each (108 atoms): 6.0 min on 4 vCPUs (AMD EPYC)", "time_is_shared_with": ["PET-MAD", "PET-OMATPES", "MACE-MPA-0"]}, {"method": "PET-OMATPES (a learned potential that was trained on r²SCAN), at its own relaxed structure and not DFT's", "program": "UPET 0.3.1; MACE 0.3.16; ASE 3.30", "calculation": "a look by learned potentials", "values": {"volume": 10.65}, "vCPU_hours": 2.8, "longest_run": "The learned potentials MACE-MPA-0, PET-MAD, PET-OMat and PET-OMATPES, relaxation in each (108 atoms): 6.0 min on 4 vCPUs (AMD EPYC)", "time_is_shared_with": ["PET-MAD", "PET-OMat", "MACE-MPA-0"]}], "the local density approximation": [{"method": "LDA", "program": "our DFT code", "values": {"volume": 10.15, "a": 11.72, "c": 6.144}, "vCPU_hours": 0.057, "longest_run": "Our DFT code, LDA single point with band energies (24 atoms, 54 k-points, bands at 48 k-points): 10 s on 4 vCPUs (AMD EPYC)"}], "GGAs": [{"method": "AM05", "program": "VASP 6.6.1", "values": {"volume": 11.24, "a": 11.951, "c": 6.546}}, {"method": "BLYP", "program": "our DFT code", "values": {"volume": 11.7, "a": 12.019, "c": 6.731}, "vCPU_hours": 0.056, "longest_run": "Our DFT code, BLYP relaxation (24 atoms, 54 k-points, 8 steps): 10 s on 4 vCPUs (AMD EPYC)"}, {"method": "PBE", "program": "VASP 6.6.1", "values": {"volume": 11.39, "a": 11.986, "c": 6.594}}, {"method": "PBE", "program": "our DFT code", "values": {"volume": 11.41, "a": 11.988, "c": 6.602}, "vCPU_hours": 0.058, "longest_run": "Our DFT code, PBE relaxation (24 atoms, 54 k-points, 8 steps): 10 s on 4 vCPUs (AMD EPYC)"}, {"method": "PBEsol", "program": "our DFT code", "values": {"volume": 10.87, "a": 11.906, "c": 6.375}, "vCPU_hours": 0.059, "longest_run": "Our DFT code, PBEsol single point with band energies (24 atoms, 54 k-points, bands at 48 k-points): 11 s on 4 vCPUs (AMD EPYC)"}, {"method": "PBEsol", "program": "VASP 6.6.1", "values": {"volume": 10.9, "a": 11.904, "c": 6.396}}, {"method": "revPBE", "program": "our DFT code", "values": {"volume": 12.11, "a": 12.113, "c": 6.861}, "vCPU_hours": 0.067, "longest_run": "Our DFT code, revPBE relaxation (24 atoms, 54 k-points, 9 steps): 11 s on 4 vCPUs (AMD EPYC)"}, {"method": "RPBE", "program": "our DFT code", "values": {"volume": 12.23, "a": 12.131, "c": 6.908}, "vCPU_hours": 0.067, "longest_run": "Our DFT code, RPBE relaxation (24 atoms, 54 k-points, 9 steps): 11 s on 4 vCPUs (AMD EPYC)"}], "GGAs with dispersion forces": [{"method": "BEEF-vdW", "program": "VASP 6.6.1", "values": {"volume": 11.44, "a": 12.002, "c": 6.602}}, {"method": "optB86b-vdW", "program": "VASP 6.6.1", "values": {"volume": 10.86, "a": 11.942, "c": 6.334}}, {"method": "optB88-vdW", "program": "VASP 6.6.1", "values": {"volume": 10.85, "a": 11.927, "c": 6.339}}, {"method": "PBE+D3", "program": "our DFT code", "values": {"volume": 10.85, "a": 11.922, "c": 6.346}, "vCPU_hours": 0.059, "longest_run": "Our DFT code, PBE+D3 relaxation (24 atoms, 54 k-points, 7 steps): 9 s on 4 vCPUs (AMD EPYC)"}, {"method": "rev-vdW-DF2", "program": "VASP 6.6.1", "values": {"volume": 10.9, "a": 11.942, "c": 6.357}}, {"method": "revPBE+D3", "program": "our DFT code", "values": {"volume": 10.91, "a": 11.989, "c": 6.309}, "vCPU_hours": 0.058, "longest_run": "Our DFT code, revPBE+D3 single point with band energies (24 atoms, 54 k-points, bands at 48 k-points): 9 s on 4 vCPUs (AMD EPYC)"}, {"method": "rVV10", "program": "VASP 6.6.1", "values": {"volume": 10.89, "a": 11.934, "c": 6.358}}, {"method": "vdW-DF-cx", "program": "VASP 6.6.1", "values": {"volume": 11.02, "a": 11.989, "c": 6.374}}, {"method": "vdW-DF2", "program": "VASP 6.6.1", "values": {"volume": 11.28, "a": 12.004, "c": 6.51}}, {"method": "vdW-DF3-opt2", "program": "VASP 6.6.1", "values": {"volume": 10.77, "a": 11.913, "c": 6.312}}], "meta-GGAs": [{"method": "LAK", "program": "VASP 6.6.1", "values": {"volume": 10.59, "a": 11.799, "c": 6.322}}, {"method": "MS2", "program": "VASP 6.6.1", "values": {"volume": 10.73, "a": 11.84, "c": 6.361}}, {"method": "revTPSS", "program": "VASP 6.6.1", "values": {"volume": 11.11, "a": 11.94, "c": 6.481}}, {"method": "r²SCAN", "program": "our DFT code", "values": {"volume": 10.74, "a": 11.861, "c": 6.346}, "vCPU_hours": 0.1, "longest_run": "Our DFT code, r²SCAN single point (24 atoms, 175 k-points): 33 s on 4 vCPUs (AMD EPYC 7R43)"}, {"method": "r²SCAN", "program": "VASP 6.6.1", "values": {"volume": 10.68, "a": 11.832, "c": 6.339}}, {"method": "r²SCAN", "program": "ABINIT 10.8.3", "values": {"volume": 10.81, "a": 11.882, "c": 6.364}}, {"method": "r²SCAN+D3", "program": "our DFT code", "values": {"volume": 10.51, "a": 11.819, "c": 6.257}, "vCPU_hours": 0.088, "longest_run": "Our DFT code, r²SCAN+D3 single point (24 atoms, 54 k-points, spin-polarised): 10 s on 4 vCPUs (AMD EPYC)"}, {"method": "r²SCAN+D4", "program": "our DFT code", "values": {"volume": 10.61, "a": 11.831, "c": 6.303}, "vCPU_hours": 0.087, "longest_run": "Our DFT code, r²SCAN+D4 single point (24 atoms, 54 k-points, spin-polarised): 10 s on 4 vCPUs (AMD EPYC)"}, {"method": "r²SCAN+rVV10", "program": "our DFT code", "values": {"volume": 10.53, "a": 11.83, "c": 6.255}, "vCPU_hours": 0.089, "longest_run": "Our DFT code, r²SCAN+rVV10 single point (24 atoms, 54 k-points, spin-polarised): 10 s on 4 vCPUs (AMD EPYC)"}, {"method": "SCAN", "program": "VASP 6.6.1", "values": {"volume": 10.54, "a": 11.797, "c": 6.296}}], "hybrid functionals": [{"method": "B3LYP", "program": "our DFT code", "values": {"volume": 11.24, "a": 11.908, "c": 6.592}, "vCPU_hours": 0.33, "longest_run": "Our DFT code, B3LYP relaxation (24 atoms, 3×3×3 k-mesh, 7 steps): 40 s on 16 vCPUs (AMD EPYC)"}, {"method": "HSE06", "program": "our DFT code", "values": {"volume": 11.03, "a": 11.883, "c": 6.495}, "vCPU_hours": 0.27, "longest_run": "Our DFT code, r²SCAN single point (24 atoms, 175 k-points): 33 s on 4 vCPUs (AMD EPYC 7R43)"}, {"method": "HSE06", "program": "VASP 6.6.1", "values": {"volume": 11.04, "a": 11.879, "c": 6.505}}, {"method": "HSE06+D3", "program": "our DFT code", "values": {"volume": 10.46, "a": 11.792, "c": 6.256}, "vCPU_hours": 0.25, "longest_run": "Our DFT code, HSE06+D3 relaxation (24 atoms, 3×3×3 k-mesh, 6 steps): 22 s on 16 vCPUs (AMD EPYC)"}, {"method": "HSEsol", "program": "our DFT code", "values": {"volume": 10.64, "a": 11.821, "c": 6.332}, "vCPU_hours": 0.41, "longest_run": "Our DFT code, HSEsol relaxation (24 atoms, 3×3×3 k-mesh, 4 steps): 57 s on 16 vCPUs (AMD EPYC)"}, {"method": "PBE0", "program": "our DFT code", "values": {"volume": 11.01, "a": 11.883, "c": 6.484}, "vCPU_hours": 0.31, "longest_run": "Our DFT code, PBE0 relaxation (24 atoms, 3×3×3 k-mesh, 7 steps): 35 s on 16 vCPUs (AMD EPYC)"}, {"method": "r²SCAN0", "program": "our DFT code", "values": {"volume": 10.58, "a": 11.805, "c": 6.314}, "vCPU_hours": 0.33, "longest_run": "Our DFT code, r²SCAN0 relaxation (24 atoms, 3×3×3 k-mesh, 7 steps): 40 s on 16 vCPUs (AMD EPYC)"}, {"method": "r²SCANh", "program": "our DFT code", "values": {"volume": 10.68, "a": 11.833, "c": 6.34}, "vCPU_hours": 0.25, "longest_run": "Our DFT code, r²SCAN single point (24 atoms, 175 k-points): 33 s on 4 vCPUs (AMD EPYC 7R43)"}]}, "without_a_value": [{"methods": ["r²SCAN-L in VASP"], "why": "Our set-up doesn't run it."}, {"methods": ["OFR2 in VASP"], "why": "Our set-up doesn't run it."}]}